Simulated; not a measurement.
{"formula": "La2VN3", "space_group": "Immm", "property": "Bader charges", "method": {"name": "r²SCAN, with Bader's analysis of the density", "program": "our DFT code", "known_error": "In our tests on over 100 crystals, our DFT code's and VASP's mean charges of an element differed by 0.01 e in the median, and by about 0.3 e at most, in perchlorates, where our DFT code's match a calculation with all the electrons."}, "notes": ["Sites are numbered by element in the order of the structure's list, and are given only where an element's atoms differ by 0.05 e or more.", "A Bader charge is not an oxidation state: in a salt it's usually smaller, and in an alloy it also counts how the atoms share the space.", "Our own script averages the atoms' charges, and gives any maximum of the density on a bond between two like atoms of a non-metal or metalloid to those atoms.", "Electrons between the atoms, as in an electride, count as an atom's unless the density has a maximum there.", "The remaining notes are on the crystal's structure and ground state.", "r²SCAN can give a metal moments that are too large, or that the real one lacks, and can choose the wrong order."], "caution": "The crystal's structure or ground state is in some doubt; see the notes after the results.", "structure": {"cell": {"a": 3.634, "b": 3.921, "c": 12.886}, "sites": [["La", "4i", 0, 0, 0.3548], ["V", "2a", 0, 0, 0], ["N", "2d", 0.5, 0, 0.5], ["N", "4i", 0, 0, 0.1524]], "relaxed_in": "r²SCAN", "starting_structure": "a calculated one, made by putting other elements into a structure from the Materials Project or the Crystallography Open Database and relaxing it with the learned potential PET-OMat"}, "values": {"mean_charges_e": {"La": 1.8, "V": 1.37, "N": -1.66}, "charges_of_unlike_sites_e": {"N1": -1.61, "N2": -1.68}, "mean_basin_volumes_Å3": {"La": 19.0, "V": 11.7, "N": 14.0}}, "ground_state": {"method": "r²SCAN", "program": "our DFT code", "energy_above_hull_meV_per_atom": 62, "magnetic_order": "antiferromagnetic"}, "notes_on_the_results": {"notes": ["The remaining notes are on the crystal's structure and ground state.", "The crystal lies 62 meV per atom above another structure of this formula, one built by analogy with a form of Sr₂VN₃, in space group C2/c.", "The ground state's bands, in r²SCAN, touch or overlap only slightly, and that functional can close a real gap."]}, "run_times": {"this_property": ["Our DFT code, r²SCAN single point with Bader charges (12 atoms, 525 k-points, spin-polarised): 32 s on 16 vCPUs (AMD EPYC)."]}}